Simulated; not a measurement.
{"formula": "TiFe2", "space_group": "P6_3/mmc", "property": "orbital make-up of the electronic states", "method": {"name": "r²SCAN, with Löwdin's projections of the states", "program": "our DFT code", "known_error": "In our tests on 61 crystals, our DFT code and VASP agreed within 0.05 eV on a centre and 1 point on a share nine times in ten, but another choice of orbitals often changes a share by 10 to 60% of itself, and typically moves a centre by 0.1 eV, or by 0.3 for an early metal's d and 0.7 for a metal's p."}, "notes": ["Our DFT code projects the states on free atoms' orbitals, made orthogonal by Löwdin's method, and our own script averages over energy, so counts and shares are approximate.", "A shell's centre is the mean energy of the middle 80% of its filled states, over all its element's atoms, and its marks are the means around their 10% and 90% points. Its count includes its share of the bonds, so a formally empty shell has one too.", "Energies are from the Fermi level, and states are counted down to −12 eV, or −17 for Ti 3d. A shell may have gaps between its marks, so its centre is a mean and needn't be a level. Weight in a distant band can pull a mark far out, and the centre too.", "Densities of states are of both spins, and are converged to about 5%, except beside narrow peaks and in dips. Those at the Fermi level are averaged over about 0.1 eV, so beside a steep edge they take in its tail.", "The rest of the states lies in shells that aren't named, such as most elements' outer s, or in no orbital, as between the atoms. Most metals' empty p shells aren't projected on, so their neighbours' counts and shares take in part of that weight.", "The remaining notes are on the crystal's structure and ground state.", "A real form can lie above another if it is made at high pressure or temperature. DFT can also misrank two forms, as r²SCAN puts rutile above anatase, and hcp Co above bcc.", "r²SCAN puts the magnetic metals Cr, Fe and Co too low in energy beside many of their compounds, so one that has been made can seem unstable, most of all where that element is among its competing phases.", "r²SCAN can give a metal moments that are too large, or that the real one lacks, and can choose the wrong order."], "values": {"filled_shells": {"Ti 3d": {"electrons_per_atom": 2.9, "centre_eV": -2.07, "lower_mark_eV": -4.1, "upper_mark_eV": -0.7}, "Fe 3d": {"electrons_per_atom": 6.8, "centre_eV": -2.7, "lower_mark_eV": -4.5, "upper_mark_eV": -1.1}}, "states_at_the_fermi_level_per_eV_per_atom": 0.51, "mean_states_per_eV_per_atom_in_ranges_from_the_fermi_level": {"−1.5 to 0 eV": 1.0, "−0.3 to 0 eV": 0.46, "0 to 0.3 eV": 0.78, "0 to 1.5 eV": 1.18}, "shares_at_the_fermi_level_percent": {"Fe 3d": 50, "Ti 3d": 32, "the rest": 18}, "states_at_the_fermi_level_per_eV_per_atom_of_its_element": {"Ti 3d": 0.49, "Fe 3d": 0.38}}, "structure": {"cell": {"a": 4.844, "c": 7.852}, "sites": [["Ti", "4f", "1/3", "2/3", 0.0604], ["Fe", "2a", 0, 0, 0], ["Fe", "6h", 0.8311, 0.6622, 0.25]], "relaxed_in": "r²SCAN", "starting_structure": "a measured one from the Crystallography Open Database"}, "ground_state": {"method": "r²SCAN", "program": "our DFT code", "energy_above_hull_meV_per_atom": 7, "magnetic_order": "ferrimagnetic"}, "notes_on_the_results": {"notes": ["Within 1.5 eV of the Fermi level the density of states, per eV and atom and averaged over about 0.1 eV, is highest (2.52) at −1.35 eV. It stays above half of that from −2.08 to −1.07 eV. Within 1.5 eV of the Fermi level it is lowest (0.43) at −0.60 eV.", "The remaining notes are on the crystal's structure and ground state.", "The crystal lies 7 meV per atom above another structure of this formula, one built by analogy in space group Fd-3m."]}, "run_times": {"this_property": ["Our DFT code, r²SCAN single point with density of states (12 atoms, 405 k-points, 2,304-point k-mesh for the density of states, spin-polarised): 31 s on 16 vCPUs (AMD EPYC)."]}}